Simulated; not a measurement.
{"formula": "YPd3Au4", "space_group": "I4/mmm", "property": "electric field gradients and quadrupole couplings", "method": {"name": "r²SCAN", "program": "our DFT code", "known_error": "These runs use's own PAW data, which differ from the ground state's."}, "notes": ["The gradients are for atoms at rest. Vzz is the tensor's principal value of largest size. A coupling is the size of eQVzz/h, for the isotope's tabulated quadrupole moment Q (Stone, IAEA, INDC(NDS)-0833, 2021). A site's number counts its element's sites in the structure's order.", "Spin–orbit coupling is left out, which can move the gradients at and beside Au. In our tests it moved some heavy elements' by next to nothing, and Bi's in Bi₂Se₃ by over half."], "caution": "Some of these results are doubtful; see the notes after them.", "structure": {"cell": {"a": 4.137, "c": 16.309}, "sites": [["Y", "2a", 0, 0, 0], ["Pd", "2b", 0, 0, 0.5], ["Pd", "4e", 0, 0, 0.2532], ["Au", "8g", 0, 0.5, 0.1309]], "relaxed_in": "r²SCAN", "starting_structure": "a calculated one from the Alexandria database"}, "values": {"sites": {"Y": {"Vzz_1e21_V_per_m2": -2.38, "asymmetry": 0.0}, "Pd1": {"Vzz_1e21_V_per_m2": -11.2, "asymmetry": 0.0, "isotope": "105Pd", "quadrupole_coupling_size_MHz": 178, "highest_NQR_line_MHz": 53.5}, "Pd2": {"Vzz_1e21_V_per_m2": 0.67, "asymmetry": 0.0, "isotope": "105Pd", "quadrupole_coupling_size_MHz": 10.7, "highest_NQR_line_MHz": 3.2}, "Au": {"Vzz_1e21_V_per_m2": -7.81, "asymmetry": 0.03, "Vzz_axis": "at right angles to c", "isotope": "197Au", "quadrupole_coupling_size_MHz": 103, "highest_NQR_line_MHz": 51.7}}}, "ground_state": {"method": "r²SCAN", "program": "our DFT code", "energy_above_hull_meV_per_atom": 52, "magnetic_order": "none"}, "notes_on_the_results": {"notes": ["Among the atoms of Au, Vzz lies along 2 different directions.", "By Löwdin's projections in our DFT code, Au's d orbitals hold 9.68 electrons, and dxy + dx²−y² − (dxz + dyz)/2 − dz² is −0.02, with z along the axis of Vzz. These counts move charge from anions to cations, so they compare only between sites with like neighbours, and to about 0.03 electron. A positive imbalance makes Vzz more positive, but uneven p orbitals, which aren't counted, often outweigh it.", "The gradient at Pd1 and Pd2 is what is left of large parts that cancel. In our repeats of gradients over 0.3 × 10²¹ V/m² that passed our other checks, our DFT code's and VASP's sizes differed by over a quarter at 3 of 36 sites of Pd.", "The gradient at Au is less sure than the known error says. Those of linear gold(I) were 11 to 38% too small, and those of square-planar gold(III) up to 1.9 mm/s off, most of all where the measured one is near zero.", "At Y, Pd1 and Pd2, a coarser mesh of k-points may change the gradient by up to a quarter, or by 0.04 × 10²¹ V/m² where it is small.", "The remaining notes are on the crystal's structure and ground state.", "Another structure of this formula, one from Alexandria in space group Immm, lies 34 meV per atom below the crystal."]}, "run_times": {"this_property": ["Our DFT code, r²SCAN single point with electric field gradients (8 atoms, 3,087 k-points): 62 s on 4 vCPUs (Intel Xeon).", "Our DFT code, r²SCAN single point with electric field gradients on a coarser k-mesh as a check (8 atoms, 1,600 k-points): 74 s on 4 vCPUs (Intel Xeon).", "Our DFT code, r²SCAN single point (8 atoms, 675 k-points): 28 s on 4 vCPUs (Intel Xeon).", "Together these used 11 vCPU-minutes."]}}